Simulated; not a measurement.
{"property": "hyperfine couplings of a paramagnetic defect, as ESR and ENDOR would see them", "host": "α-Al₂O₃", "formula": "Al2O3", "defect": "Zn on a site of Al next to an interstitial H", "symbol": "Zn_Al–H_i", "charge": 1, "spin_S": "1/2", "method": "Every coupling is calculated by DFT, and not measured, in the plane-wave PAW program VASP 6.6.1 (a patched build), with the tensors as in Szász, Hornos, Marsman and Gali (Phys. Rev. B 88, 075202). Each is under its method's name: the screened hybrid HSE06; DD-PBE0, an unscreened hybrid with a share of 1/ε∞ = 0.322 of exact exchange (with ε∞ from r²SCAN in our DFT code); the meta-GGA r²SCAN; or the GGA PBEsol. With less exact exchange a trapped carrier tends to spread further. The cell has 190 sites, on r²SCAN's lattice from our DFT code, with the Γ point alone, a cutoff of 400 eV and the PAW files Al_GW, H, O and Zn_GW. The starting structure and the spin came from an earlier search over sites, shapes and spins, in r²SCAN and HSE06 in our DFT code. HSE06 relaxed it at that spin, aiming at forces under 0.05 eV/Å. Each method was then made self-consistent at that one structure and spin, from HSE06's orbitals. The contact term includes VASP's perturbative term for the core's polarisation at O, which VASP finds with a GGA's potential in every method. It leaves out the frozen core's polarisation at Al and Zn. The calculation is scalar-relativistic, with no spin–orbit coupling, and so has no g shift and no orbital term. It has no vibrations either. Nuclear spins, moments and abundances are from EasySpin's table, after Stone (IAEA INDC(NDS)-0658 and 0650). For Zn the quadrupole moment is from Stone's later table (INDC(NDS)-0833).", "lab_check": "For nuclei other than transition-metal guests' own, the method passed its check against 73 measured couplings of 45 centres: HSE06's median error in a coupling's size was 7%, with 65 within 30%. DD-PBE0's was 7%, r²SCAN's 10% and PBEsol's 19%. HSE06's median error in 16 measured quadrupole couplings' sizes was 8%, and 58 of 71 centres had the point group of their source's model. Signs weren't checked, and many of the measured values were read from abstracts or from others' tables. Another 8 measured centres have no finished calculation.", "known_error": "In tests in HSE06 on a few centres, the largest coupling of the atom with the most spin changed by up to 7% in a cell twice as large (5 centres, in SiC, AlN, Si₃N₄ and HfO₂), by up to 3% with a higher cutoff and finer grids (9 centres), and by under 1% when relaxed further (10). In the first two of those tests, weaker couplings changed by up to 11% and 6%. All of those were at the Γ point. For five more centres in smaller cells of InGaZnO₄, In₂O₃ and ZnO, three of them at a mean-value point, the higher cutoff and finer grids changed none by over 4%. In narrower gaps the spin reaches further, and the errors are larger: for Se⁺ in Si, in PBEsol, 512 sites on a mesh changed the nearest Si's coupling by about 20%, and a weaker one by over a factor of two. Each PAW file was tested on a few small radicals or free ions, against all-electron X2C in PySCF in the same functional, with the coupling's operator by our own code. Each isotope below has VASP's error in a for the worst test with s-like spin, and for the worst with pure p or d spin, whose a comes from polarisation alone, where there was such a test. Those errors are percentages of the all-electron HSE06 value, and a positive one lies on the side away from zero. With p or d spin, much of r²SCAN's and PBEsol's difference from HSE06 in a is this error in the core's treatment, so b and the atoms' spins compare the functionals more fairly. The field gradients weren't tested in that way. Quadrupole couplings of B, Zn, Ga, Ge and In may be somewhat off. Searching 61 defects again, with three times the random moves, found a lower state at 7 of their 183 stable charges (4%).", "definitions": "Couplings are for H = S·A·I, with the state's whole spin S, and include the sign of the isotope's magnetic moment. The isotropic part a is the contact term. The axial part b is half of the dipolar principal value of largest size, so an axial tensor has a + 2b along its axis and a − b across it. At g = 2, 28.0 MHz splits a line by 1 mT. Vzz is the electric field gradient's principal value of largest size, and η is |Vxx − Vyy|/|Vzz|. In the methods other than HSE06, b and Vzz are from the principal values whose axes lie nearest to HSE06's. An atom's spin is the net spin, in electrons, of all the space that is nearer to it than to any other atom, so a vacancy's is shared among its neighbours. The parts by angular momentum are those within its PAW sphere, which misses much of a diffuse orbital and can take in some of a neighbour's. Places are in Å from the defect's middle. They and the axes are in the Cartesian frame of the primitive cell below. A small v is a vacancy.", "notes": ["The quadrupole coupling of Al may be somewhat too small, through its PAW file."], "structure_in_HSE06": {"in_words": "One H lies between the sites, with 1 O at 0.99 Å. One Zn lies 0.50 Å from a 6-fold site of Al, with 4 O at 1.83 to 2.23 Å and 1 H at 2.03 Å. Those two atoms are 2.03 Å apart.", "atoms_as_element_x_y_z_spin": ["H 0.78 -0.41 0.51 0.00", "Zn -0.78 0.41 -0.51 0.01", "O 0.90 0.20 1.28 0.00", "O 0.13 -1.27 -0.82 0.02", "O -2.57 0.38 -0.91 0.01", "O 0.36 1.82 -0.93 0.00", "Al 1.78 -1.17 2.24 0.00", "O -1.43 1.48 1.32 0.04", "O 2.43 0.40 -0.88 0.00", "O 0.98 -2.58 1.30 0.00", "Al 1.75 1.72 0.39 0.00", "O -1.45 -1.14 1.46 0.72", "Al 1.74 -1.10 -1.75 0.00", "Al -0.65 -2.55 0.40 0.00"]}, "spin_on_all_atoms_by_element": {"HSE06": {"Al": -0.02, "H": 0.0, "O": 1.01, "Zn": 0.01}, "DD-PBE0": {"Al": -0.02, "H": 0.0, "O": 1.02, "Zn": 0.01}, "r²SCAN": {"Al": -0.02, "H": 0.0, "O": 1.0, "Zn": 0.02}, "PBEsol": {"Al": -0.01, "H": 0.0, "O": 0.98, "Zn": 0.03}}, "isotopes": {"⁶⁷Zn": {"I": "5/2", "γ/2π_MHz/T": 2.669, "Q_barn": 0.122, "natural_abundance_percent": 4.1, "tests_on_radicals": {"with s-like spin": {"all_electron_a_in_HSE06_MHz": 577, "VASP's_error_percent": {"HSE06": -2, "r²SCAN": -1, "PBEsol": 0}}, "VASP's_error_in_b_in_HSE06_percent": 3}}, "¹H": {"I": "1/2", "γ/2π_MHz/T": 42.577, "natural_abundance_percent": 99.9885, "tests_on_radicals": {"with s-like spin": {"all_electron_a_in_HSE06_MHz": 1440, "VASP's_error_percent": {"HSE06": 0, "r²SCAN": 1, "PBEsol": 0}}}}, "¹⁷O": {"I": "5/2", "γ/2π_MHz/T": -5.774, "Q_barn": -0.0256, "natural_abundance_percent": 0.038, "tests_on_radicals": {"with s-like spin": {"all_electron_a_in_HSE06_MHz": -275, "VASP's_error_percent": {"HSE06": 3, "r²SCAN": 15, "PBEsol": 6}}, "with pure p spin": {"all_electron_a_in_HSE06_MHz": -58.8, "VASP's_error_percent": {"HSE06": 5, "r²SCAN": 69, "PBEsol": 19}}, "VASP's_error_in_b_in_HSE06_percent": 2}}, "²⁷Al": {"I": "5/2", "γ/2π_MHz/T": 11.103, "Q_barn": 0.1466, "natural_abundance_percent": 100.0, "tests_on_radicals": {"with s-like spin": {"all_electron_a_in_HSE06_MHz": 640, "VASP's_error_percent": {"HSE06": -1, "r²SCAN": -5, "PBEsol": 0}}, "with pure p spin": {"all_electron_a_in_HSE06_MHz": -118, "VASP's_error_percent": {"HSE06": 4, "r²SCAN": 11, "PBEsol": -4}}, "VASP's_error_in_b_in_HSE06_percent": 0}}}, "about_the_shells": "No symmetry was imposed on the runs. The approximate point group has those of the crystal's operations that keep the nearby atoms within 0.07 Å (0.2 Å in a flexible network, if its bonds match), and the main spins and their couplings within 15%, in HSE06 or on a mesh if one was run. Spins and tensors are averaged over it, since the supercell and its k-point often have less symmetry than the defect. Where they split like nuclei by more than that, the group found is too low. A shell is the nuclei of one element that lie about as far from the defect's middle and whose principal values match within about 5% of the largest, by symmetry or by chance. Its values are their mean, and its place, neighbours and axis are those of one of them. Only the defect's own atoms, those with the most spin and the most strongly coupled are given, and none that lies nearly as close to the defect's image in the next cell. The values are for one frozen structure, whose spin can be gathered on fewer atoms than ESR finds. A real centre that hops or tunnels between like distortions shows their average, and one on another of the host's sites may differ.", "approximate_point_group": "C1", "shells": [{"nucleus": "⁶⁷Zn", "count": 1, "role": "the defect's own", "place_Å": "-0.78 0.41 -0.51", "from_the_nearest_atom_with_the_most_spin_Å": 2.59, "neighbours": "4 O at 1.83 to 2.23 Å and 1 H at 2.03 Å", "spin_on_each_atom": {"HSE06": 0.008, "DD-PBE0": 0.006, "r²SCAN": 0.018, "PBEsol": 0.027}, "spin_in_its_sphere_in_HSE06": {"s": -0.002, "p": -0.003, "d": 0.012}, "isotropic_a_MHz": {"HSE06": -8.58, "DD-PBE0": -8.65, "r²SCAN": -9.85, "PBEsol": -7.16}, "axial_b_MHz": {"HSE06": 1.2, "DD-PBE0": 1.07, "r²SCAN": 2.14, "PBEsol": 2.74}, "principal_values_in_HSE06_MHz": [-10.8, -8.77, -6.18], "quadrupole_coupling_eQVzz/h_MHz": {"HSE06": 38.1, "DD-PBE0": 38.5, "r²SCAN": 37.1, "PBEsol": 35.6}, "η_in_HSE06": 0.59}, {"nucleus": "¹H", "count": 1, "role": "the defect's own", "place_Å": "0.78 -0.41 0.51", "from_the_nearest_atom_with_the_most_spin_Å": 2.52, "neighbours": "1 O at 0.99 Å", "spin_on_each_atom": {"HSE06": -0.001, "DD-PBE0": -0.001, "r²SCAN": -0.001, "PBEsol": 0.0}, "isotropic_a_MHz": {"HSE06": 0.44, "DD-PBE0": 0.45, "r²SCAN": 0.41, "PBEsol": 0.26}, "axial_b_MHz": {"HSE06": 3.31, "DD-PBE0": 3.54, "r²SCAN": 2.75, "PBEsol": 2.19}, "principal_values_in_HSE06_MHz": [7.06, -3.13, -2.61], "axis_of_b_in_HSE06": "0.91 0.26 -0.33"}, {"nucleus": "¹⁷O", "count": 1, "role": "the one with the most spin in HSE06", "place_Å": "-1.45 -1.14 1.46", "neighbours": "3 Al at 1.89 to 1.98 Å", "spin_on_each_atom": {"HSE06": 0.719, "DD-PBE0": 0.769, "r²SCAN": 0.609, "PBEsol": 0.496}, "spin_in_its_sphere_in_HSE06": {"s": 0.011, "p": 0.596}, "isotropic_a_MHz": {"HSE06": -50.6, "DD-PBE0": -57.4, "r²SCAN": -81.7, "PBEsol": -23.9}, "core's_part_of_a_in_HSE06_MHz": 95.1, "axial_b_MHz": {"HSE06": -113, "DD-PBE0": -120, "r²SCAN": -96.8, "PBEsol": -77.1}, "principal_values_in_HSE06_MHz": [-276, 62.4, 62.3], "axis_of_b_in_HSE06": "0.07 -0.62 0.78", "quadrupole_coupling_eQVzz/h_MHz": {"HSE06": -11.9, "DD-PBE0": -12.9, "r²SCAN": -9.63, "PBEsol": -7.13}, "η_in_HSE06": 0.2}, {"nucleus": "¹⁷O", "count": 1, "place_Å": "-2.31 -2.34 3.41", "from_the_nearest_atom_with_the_most_spin_Å": 2.45, "neighbours": "4 Al at 1.88 to 2.04 Å", "spin_on_each_atom": {"HSE06": 0.165, "DD-PBE0": 0.142, "r²SCAN": 0.179, "PBEsol": 0.179}, "spin_in_its_sphere_in_HSE06": {"s": 0.004, "p": 0.146}, "isotropic_a_MHz": {"HSE06": -22.8, "DD-PBE0": -24.5, "r²SCAN": -28.8, "PBEsol": -13.1}, "core's_part_of_a_in_HSE06_MHz": 23.8, "axial_b_MHz": {"HSE06": -28.6, "DD-PBE0": -25.1, "r²SCAN": -30.2, "PBEsol": -28.8}, "principal_values_in_HSE06_MHz": [-79.9, 5.8, 5.67], "axis_of_b_in_HSE06": "-0.44 -0.45 0.78", "quadrupole_coupling_eQVzz/h_MHz": {"HSE06": -1.23, "DD-PBE0": -1.04, "r²SCAN": -1.35, "PBEsol": -1.31}, "η_in_HSE06": 0.87}, {"nucleus": "²⁷Al", "count": 1, "place_Å": "-3.19 -1.10 2.18", "from_the_nearest_atom_with_the_most_spin_Å": 1.89, "neighbours": "6 O at 1.82 to 1.98 Å", "spin_on_each_atom": {"HSE06": -0.008, "DD-PBE0": -0.009, "r²SCAN": -0.007, "PBEsol": -0.004}, "spin_in_its_sphere_in_HSE06": {"s": -0.003, "p": -0.005, "d": -0.002}, "isotropic_a_MHz": {"HSE06": -24.1, "DD-PBE0": -24.9, "r²SCAN": -20.7, "PBEsol": -16.7}, "axial_b_MHz": {"HSE06": 0.98, "DD-PBE0": 1.08, "r²SCAN": 0.67, "PBEsol": 0.52}, "principal_values_in_HSE06_MHz": [-25.3, -24.8, -22.1], "axis_of_b_in_HSE06": "0.87 0.11 -0.49", "quadrupole_coupling_eQVzz/h_MHz": {"HSE06": -2.51, "DD-PBE0": -2.66, "r²SCAN": -2.23, "PBEsol": -2.24}, "η_in_HSE06": 0.12}, {"nucleus": "¹⁷O", "count": 1, "place_Å": "-1.43 1.48 1.32", "from_the_nearest_atom_with_the_most_spin_Å": 2.63, "neighbours": "3 Al at 1.87 to 1.90 Å and 1 Zn at 2.23 Å", "spin_on_each_atom": {"HSE06": 0.036, "DD-PBE0": 0.032, "r²SCAN": 0.045, "PBEsol": 0.056}, "spin_in_its_sphere_in_HSE06": {"s": 0.001, "p": 0.033}, "isotropic_a_MHz": {"HSE06": -6.64, "DD-PBE0": -7.11, "r²SCAN": -9.0, "PBEsol": -6.7}, "core's_part_of_a_in_HSE06_MHz": 5.21, "axial_b_MHz": {"HSE06": -6.53, "DD-PBE0": -5.93, "r²SCAN": -7.91, "PBEsol": -9.06}, "principal_values_in_HSE06_MHz": [-19.7, -0.21, 0.0], "axis_of_b_in_HSE06": "-0.14 0.97 0.19", "quadrupole_coupling_eQVzz/h_MHz": {"HSE06": 2.91, "DD-PBE0": 2.9, "r²SCAN": 2.78, "PBEsol": 2.68}, "η_in_HSE06": 0.12}, {"nucleus": "²⁷Al", "count": 1, "place_Å": "-0.65 -2.55 0.40", "from_the_nearest_atom_with_the_most_spin_Å": 1.93, "neighbours": "6 O at 1.84 to 1.95 Å", "spin_on_each_atom": {"HSE06": -0.005, "DD-PBE0": -0.005, "r²SCAN": -0.005, "PBEsol": -0.003}, "spin_in_its_sphere_in_HSE06": {"s": -0.002, "p": -0.003, "d": -0.001}, "isotropic_a_MHz": {"HSE06": -15.0, "DD-PBE0": -15.7, "r²SCAN": -14.2, "PBEsol": -11.8}, "axial_b_MHz": {"HSE06": 0.97, "DD-PBE0": 1.02, "r²SCAN": 0.71, "PBEsol": 0.63}, "principal_values_in_HSE06_MHz": [-16.1, -15.9, -13.1], "axis_of_b_in_HSE06": "-0.44 0.69 0.58", "quadrupole_coupling_eQVzz/h_MHz": {"HSE06": 3.65, "DD-PBE0": 3.91, "r²SCAN": 2.95, "PBEsol": 2.47}, "η_in_HSE06": 0.92}, {"nucleus": "²⁷Al", "count": 1, "place_Å": "-0.73 0.30 2.63", "from_the_nearest_atom_with_the_most_spin_Å": 1.98, "neighbours": "6 O at 1.83 to 2.11 Å", "spin_on_each_atom": {"HSE06": -0.006, "DD-PBE0": -0.006, "r²SCAN": -0.005, "PBEsol": -0.004}, "spin_in_its_sphere_in_HSE06": {"s": -0.001, "p": -0.003, "d": -0.001}, "isotropic_a_MHz": {"HSE06": -12.5, "DD-PBE0": -12.8, "r²SCAN": -11.5, "PBEsol": -10.2}, "axial_b_MHz": {"HSE06": 0.88, "DD-PBE0": 0.95, "r²SCAN": 0.64, "PBEsol": 0.53}, "principal_values_in_HSE06_MHz": [-13.4, -13.2, -10.7], "axis_of_b_in_HSE06": "0.45 0.74 0.50", "quadrupole_coupling_eQVzz/h_MHz": {"HSE06": 6.0, "DD-PBE0": 6.04, "r²SCAN": 5.74, "PBEsol": 5.84}, "η_in_HSE06": 0.43}], "agreement_between_methods": {"about": "Each is against HSE06. The overlap is 1 − Σ|s − s′|/Σ(|s| + |s′|) over all atoms, and is 1 where their spins are the same. The counts and the mean are over the shells above that have a principal value of 5 MHz or more in HSE06, and the mean is of the changes' sizes, in the principal value whose axis lies nearest to that of HSE06's largest.", "DD-PBE0": {"overlap_of_the_atoms'_spins": 0.95, "shells_with_the_same_sign_of_a": "8 of 8", "same_strongest_shell": true, "mean_change_in_the_largest_principal_value_percent": 5}, "r²SCAN": {"overlap_of_the_atoms'_spins": 0.89, "shells_with_the_same_sign_of_a": "8 of 8", "same_strongest_shell": true, "mean_change_in_the_largest_principal_value_percent": 15}, "PBEsol": {"overlap_of_the_atoms'_spins": 0.78, "shells_with_the_same_sign_of_a": "8 of 8", "same_strongest_shell": true, "mean_change_in_the_largest_principal_value_percent": 26}}, "host_crystal": {"space_group": "R-3c", "primitive_cell_Å": ["-4.7596 0.0000 0.0000", "2.3798 -4.1219 0.0000", "-2.3798 1.3740 4.3321"], "supercell_matrix": [[-2, -3, -1], [0, 2, -1], [3, 0, -1]], "nearest_image_Å": 12.7}, "run_times": ["a rough start in PBEsol or PBEsol+U, an HSE06 relaxation, and the couplings in HSE06 and then in the three other methods, in VASP (191 atoms): 8,593 s on 16 vCPUs (AMD EPYC)."]}